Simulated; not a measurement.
{"formula": "La4RuAl", "space_group": "C2/c", "property": "Bader charges", "method": {"name": "r²SCAN, with Bader's analysis of the density", "program": "our DFT code", "known_error": "In our tests on over 100 crystals, our DFT code's and VASP's mean charges of an element differed by 0.01 e in the median, and by about 0.3 e at most, in perchlorates, where our DFT code's match a calculation with all the electrons."}, "notes": ["Sites are numbered by element in the order of the structure's list, and are given only where an element's atoms differ by 0.05 e or more.", "A Bader charge is not an oxidation state: in a salt it's usually smaller, and in an alloy it also counts how the atoms share the space.", "Our own script averages the atoms' charges, and gives any maximum of the density on a bond between two like atoms of a non-metal or metalloid to those atoms.", "Electrons between the atoms, as in an electride, count as an atom's unless the density has a maximum there."], "caution": "The crystal's structure or ground state is in some doubt; see the notes after the results.", "structure": {"cell": {"a": 9.05, "b": 13.113, "c": 6.428, "beta": 107.53}, "sites": [["La", "8f", 0.1156, 0.1613, 0.0377], ["La", "8f", 0.2023, 0.4144, 0.4048], ["Ru", "4e", 0, 0.9989, 0.25], ["Al", "4e", 0, 0.6221, 0.25]], "relaxed_in": "r²SCAN", "starting_structure": "a calculated one from the Alexandria database"}, "values": {"mean_charges_e": {"La": 0.83, "Ru": -1.64, "Al": -1.67}, "charges_of_unlike_sites_e": {"La1": 0.75, "La2": 0.91}, "mean_basin_volumes_Å3": {"La": 29.3, "Ru": 26.3, "Al": 38.2}}, "ground_state": {"method": "r²SCAN", "program": "our DFT code", "energy_above_hull_meV_per_atom": 68, "magnetic_order": "ferromagnetic", "kind_of_order_is_decided_in_this_method": false}, "notes_on_the_results": {"notes": ["The remaining notes are on the crystal's structure and ground state.", "The magnetic order is undecided, since the lowest states are too close to rank with confidence. DFT often gives a metal weak moments that the real one lacks, so this one's may not be real."]}, "run_times": {"this_property": ["Our DFT code, r²SCAN single point with Bader charges (12 atoms, 270 k-points, spin-polarised): 1.8 min on 16 vCPUs (AMD EPYC)."]}}